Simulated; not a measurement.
{"formula": "Sr3ScAs3", "space_group": "Cmce", "property": "effective masses", "method": {"name": "r²SCAN+rVV10 without spin–orbit coupling or phonons, as the bare bands' conductivity masses, averaged over each edge's carriers at 300 K", "program": "The DFT code and BoltzTraP2 26.3.1", "known_error": "In our tests against HSE06 with spin–orbit coupling, r²SCAN's mean masses were 8% off for the electrons of 12 semiconductors and 13% off for the holes of nine, which were mostly too light."}, "notes": ["A carrier's mass is the harmonic mean over directions.", "The distance to the next band is the least at one k-point, among the states within 0.1 eV of the edge.", "Coordinates of k are in the reciprocal axes of the conventional cell.", "The remaining notes are on the crystal's structure and ground state.", "The gap in r²SCAN+rVV10 is typically 20 to 30% too narrow, by our tests."], "caution": "The crystal's structure or ground state is in some doubt; see the notes after the results.", "values": {"electron_mass_mₑ": 2.1, "electron_masses_by_direction_mₑ": {"along b": 1.5, "along c": 1.5, "along a": 8.1}, "electron_density_of_states_mass_mₑ": 2.1, "effective_density_of_conduction_states_at_300_K_per_cm3": 7.6e+19, "conduction_bottom_at": "zone-boundary point k = (1, 0, 0)", "distance_to_the_next_conduction_band_eV": 0.05, "hole_mass_mₑ": 1.3, "hole_masses_by_direction_mₑ": {"along c": 0.55, "along a": 2.6, "along b": 5.7}, "hole_density_of_states_mass_mₑ": 2.0, "effective_density_of_valence_states_at_300_K_per_cm3": 7.2e+19, "valence_top_at": "zone-boundary point k = (1, 0, 0)", "distance_to_the_next_valence_band_eV": 0.07}, "structure": {"cell": {"a": 19.41, "b": 6.87, "c": 12.73}, "sites": [["Sr", "8f", 0, 0.1587, 0.1563], ["Sr", "16g", 0.1796, 0.1734, 0.8658], ["Sc", "8d", 0.4129, 0, 0], ["As", "8f", 0, 0.222, 0.3973], ["As", "16g", 0.1606, 0.2167, 0.6219]], "relaxed_in": "r²SCAN+rVV10", "starting_structure": "a calculated one from the Alexandria database"}, "ground_state": {"method": "r²SCAN+rVV10", "program": "dft", "energy_above_hull_meV_per_atom": 47, "magnetic_order": "none"}, "notes_on_the_results": {"notes": ["The remaining notes are on the crystal's structure and ground state.", "The crystal lies 47 meV per atom above another structure of this formula, one built by analogy with a form of Sr₃InP₃, in space group Pnma."]}, "run_times": {"this_property": ["r²SCAN+rVV10 single point with band energies, 5 runs (28 atoms, 12 k-points): from 14 s (bands at 18 k-points) to 4.5 min (bands at 320 k-points) on 16 vCPUs, summing to 9.6 min.", "BoltzTraP2, band interpolation and Boltzmann transport (28 atoms, 11 bands, 354 irreducible k-points): 4 s on 4 vCPUs (AMD EPYC).", "Together these used 2.6 vCPU-hours."]}}